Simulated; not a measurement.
{"formula": "Al2Si2O5(OH)4", "space_group": "Cc", "property": "phonon spectrum", "method": {"name": "harmonic phonons by finite displacements in r²SCAN+rVV10", "program": "The DFT code for the forces and phonopy 4.13 for the interpolation, with our own scripts for the force constants and sums", "known_error": "In our tests of r²SCAN on insulators without moments, the highest optical frequency at Γ, without any longitudinal shift, was typically 1.3% from the measured one (91 crystals) and the entropy at 298 K 1.2% (62), with nine in ten within about 6 and 4%, but one soft polar mode was 30% too low."}, "notes": ["The force constants are from frozen waves at 6 distinct wavevectors, on a superlattice that is at least 10 Å across.", "The LO–TO splitting is from Born charges and ε∞ found by perturbation theory with r²SCAN.", "The optical frequencies at Γ are without the shift of the longitudinal modes.", "The sums over the modes are given whether or not the crystal survives to each temperature, and leave out anharmonicity and thermal expansion.", "An instability between the calculated wavevectors could be missed, as could a weak one to a uniform strain.", "The Debye temperature is that of a Debye spectrum with the same mean frequency, and can lie far from the usual one, which rests on the sound waves.", "The dispersion's lines are in the reciprocal axes of the conventional cell, and run from Γ up to the wave that doubles the primitive cell. A point with * is interpolated, which is least sure for the lowest branches, and can make a real mode imaginary. At ζ = 0 the longitudinal modes have their shift for that direction. Only the lowest and the highest modes are listed, and … stands for the rest.", "Wavevectors q are in the reciprocal axes of the conventional cell. After ≡ comes the shortest equivalent one.", "The remaining notes are on the crystal's structure and ground state.", "The gap in r²SCAN+rVV10 is typically 20 to 30% too narrow, by our tests."], "caution": "Some of these results are doubtful; see the notes after them.", "values": {"has_imaginary_modes": null, "highest_frequency_cm-1": 3868, "optical_frequencies_at_gamma_cm-1": [21, 24, 113, 125, 127, 127, 130, 137, 138, 189, 195, 203, 209, 231, 239, 251, 253, 254, 255, 268, 269, 280, 280, 318, 328, 340, 340, 345, 349, 369, 372, 387, 388, 410, 410, 411, 418, 422, 423, 438, 438, 464, 466, 471, 474, 497, 504, 507, 517, 541, 542, 558, 559, 566, 570, 600, 606, 617, 618, 619, 619, 632, 635, 663, 683, 690, 721, 755, 780, 794, 797, 801, 801, 913, 913, 923, 925, 951, 952, 964, 966, 982, 988, 1008, 1008, 1036, 1036, 1056, 1119, 1120, 1127, 3742, 3742, 3750, 3750, 3760, 3782, 3858, 3867], "highest_longitudinal_frequency_at_gamma_cm-1": 3868, "frequencies_at_zone_boundary_cm-1": {"q = (0, 0, 1/2)": [16, 16, 17, 17, 77, 77, 127, 127, 128, 128, 137, 137, 196, 196, 208, 208, 243, 243, 253, 253, 255, 255, 272, 272, 280, 280, 323, 323, 343, 343, 346, 346, 371, 371, 388, 388, 410, 410, 415, 415, 422, 422, 438, 438, 464, 464, 480, 480, 502, 502, 515, 515, 542, 542, 558, 558, 568, 568, 604, 604, 615, 615, 622, 622, 635, 635, 683, 683, 719, 719, 779, 779, 796, 796, 801, 801, 913, 913, 924, 924, 951, 951, 965, 965, 987, 987, 1008, 1008, 1036, 1036, 1119, 1119, 1127, 1127, 3742, 3742, 3750, 3750, 3781, 3781, 3867, 3867], "q = (1/2, 1/2, 0)": [66, 80, 114, 119, 141, 156, 162, 173, 183, 200, 216, 224, 228, 229, 239, 241, 247, 252, 257, 272, 274, 281, 290, 294, 298, 301, 305, 312, 318, 326, 330, 340, 348, 353, 358, 361, 390, 395, 401, 403, 410, 430, 443, 447, 465, 474, 492, 501, 507, 512, 527, 531, 544, 556, 559, 561, 584, 585, 592, 608, 614, 621, 626, 629, 639, 644, 655, 664, 690, 708, 718, 728, 734, 747, 810, 818, 893, 900, 925, 930, 962, 976, 995, 1004, 1006, 1008, 1014, 1030, 1035, 1050, 1110, 1121, 1151, 1160, 3745, 3747, 3751, 3752, 3752, 3757, 3856, 3857], "q = (1/2, 1/2, 1/2)": [66, 80, 115, 120, 141, 152, 162, 175, 180, 203, 217, 223, 224, 232, 239, 241, 247, 253, 257, 272, 273, 282, 290, 294, 298, 301, 304, 312, 317, 326, 330, 340, 349, 351, 358, 361, 391, 394, 401, 403, 410, 430, 441, 448, 464, 477, 490, 501, 507, 511, 527, 531, 545, 557, 558, 560, 585, 587, 590, 609, 616, 619, 625, 630, 637, 644, 656, 664, 690, 708, 718, 729, 734, 747, 810, 818, 893, 900, 925, 930, 963, 975, 998, 999, 1006, 1011, 1015, 1030, 1034, 1049, 1110, 1121, 1153, 1158, 3745, 3746, 3751, 3752, 3754, 3756, 3856, 3857], "q = (1, 0, 0) ≡ (0, 1, 0)": [78, 80, 113, 115, 133, 145, 174, 180, 196, 212, 221, 223, 224, 230, 241, 242, 246, 249, 251, 259, 268, 274, 287, 294, 300, 301, 310, 312, 317, 318, 330, 331, 349, 359, 360, 362, 387, 394, 400, 401, 429, 438, 443, 447, 476, 478, 487, 495, 502, 507, 526, 529, 543, 546, 555, 560, 587, 589, 608, 614, 622, 624, 630, 635, 640, 643, 650, 660, 685, 686, 713, 726, 742, 743, 809, 809, 890, 891, 931, 932, 977, 980, 988, 997, 1010, 1018, 1027, 1028, 1034, 1037, 1112, 1116, 1151, 1158, 3746, 3746, 3750, 3751, 3754, 3755, 3857, 3858], "q = (1, 0, 1/2) ≡ (0, 1, 1/2)": [79, 79, 114, 114, 141, 141, 174, 174, 202, 202, 223, 223, 228, 228, 241, 241, 247, 247, 256, 256, 273, 273, 289, 289, 301, 301, 311, 311, 317, 317, 330, 330, 355, 355, 361, 361, 390, 390, 401, 401, 433, 433, 444, 444, 477, 477, 492, 492, 505, 505, 528, 528, 544, 544, 557, 557, 589, 589, 612, 612, 622, 622, 633, 633, 640, 640, 656, 656, 685, 685, 720, 720, 742, 742, 809, 809, 890, 890, 931, 931, 978, 978, 992, 992, 1016, 1016, 1028, 1028, 1033, 1033, 1114, 1114, 1154, 1154, 3746, 3746, 3750, 3750, 3754, 3754, 3858, 3858]}, "dispersion_cm-1": {"(ζ, 0, 0)": {"ζ = 0": [0, 0, 0, 21, 24, 113, 125, 127, 128, 130, 137, 138, 193, 195, 203, 209, 233, "…", 3751, 3761, 3781, 3859, 3867], "ζ = 1/2*": [116, 131, 150, 150, 161, 163, 178, 181, 191, 195, 200, 206, 209, 212, 224, "…", 3752, 3753, 3757, 3856, 3857], "ζ = 1": [78, 80, 113, 115, 133, 145, 174, 180, 196, 212, 221, 223, 224, 230, 241, "…", 3751, 3754, 3755, 3857, 3858]}, "(0, ζ, 0)": {"ζ = 0": [0, 0, 0, 21, 24, 113, 125, 127, 127, 130, 137, 137, 189, 201, 203, 209, 231, 242, "…", 3752, 3760, 3782, 3858, 3868], "ζ = 1/2*": [60, 65, 73, 109, 120, 129, 151, 152, 173, 181, 186, 194, 208, 216, 220, "…", 3752, 3757, 3767, 3858, 3861], "ζ = 1": [78, 80, 113, 115, 133, 145, 174, 180, 196, 212, 221, 223, 224, 230, 241, "…", 3751, 3754, 3755, 3857, 3858]}, "(0, 0, ζ)": {"ζ = 0": [0, 0, 0, 24, 24, 113, 126, 127, 129, 130, 137, 138, 195, 200, 204, 209, 239, "…", 3750, 3750, 3781, 3781, 3867, 3867], "ζ = 1/4*": [9, 9, 22, 22, 41, 103, 126, 127, 128, 129, 137, 137, 195, 199, 206, "…", 3750, 3750, 3781, 3781, 3867, 3867], "ζ = 1/2": [16, 16, 17, 17, 77, 77, 127, 127, 128, 128, 137, 137, 196, 196, 208, 208, 243, 243, 253, 253, 255, 255, 272, 272, 280, 280, 323, 323, 343, 343, "…", 1127, 1127, 3742, 3742, 3750, 3750, 3781, 3781, 3867, 3867]}}, "density_of_states": {"bin_width_cm-1": 200, "percent_of_modes": [11, 27, 20, 15, 10, 10, 0, 0, 0, 0, 0, 0, 0, 0, 0, 0, 0, 0, 6, 2]}, "mean_frequency_cm-1": 786, "mean_frequency_by_element_cm-1": {"Al": 423, "H": 1653, "Si": 607, "O": 522}, "debye_temperature_of_the_mean_frequency_K": 1509, "widest_gap_cm-1": 2582, "branch_groups": [{"branches": 76, "range_cm-1": [0, 837], "kinetic_energy_percent": {"O": 60, "Al": 16, "H": 13, "Si": 12}}, {"branches": 4, "range_cm-1": [890, 935], "kinetic_energy_percent": {"H": 82, "O": 15}}, {"branches": 10, "range_cm-1": [951, 1065], "kinetic_energy_percent": {"O": 47, "H": 33, "Si": 19}}, {"branches": 4, "range_cm-1": [1102, 1160], "kinetic_energy_percent": {"O": 74, "Si": 22}}, {"branches": 6, "range_cm-1": [3742, 3782], "kinetic_energy_percent": {"H": 94}}, {"branches": 2, "range_cm-1": [3856, 3868], "kinetic_energy_percent": {"H": 94}}], "zero_point_energy_meV_per_atom": 146.2, "vibrational_free_energy_meV_per_atom": {"50 K": 146, "100 K": 146, "200 K": 141, "298 K": 132, "600 K": 76, "1000 K": -45}, "vibrational_entropy_J_per_K_mol_atoms": {"50 K": 0.4, "100 K": 2.0, "200 K": 6.7, "298 K": 11.5, "600 K": 23.4, "1000 K": 34.1}, "isochoric_heat_capacity_J_per_K_mol_atoms": {"50 K": 1.1, "100 K": 4.1, "200 K": 9.9, "298 K": 14.0, "600 K": 19.6, "1000 K": 21.9}, "isochoric_specific_heat_at_298_K_J_per_g_K": 0.921, "mean_on_site_force_constant_N_per_m": {"Al": 347, "H": 288, "Si": 788, "O": 424}, "rms_displacement_along_one_axis_at_298_K_Å": null, "rms_displacement_along_one_axis_at_0_K_Å": null, "rms_displacement_by_axis_at_298_K_Å": null}, "measured": ["Measured on Al2Si2H4O9 (P1): Debye temperature 500 K (powder, calorimetric, adiabatic calorimetry).", "Measured: heat capacity 239.79 J/(mol K) (dickite, 298.15 K).", "Measured: heat capacity 239.49 J/(mol K) (dickite, 298 K).", "Measured on Al2Si2H4O9 (P1): highest zone-centre phonon 3684 cm⁻¹ (powder, Raman).", "Measured: standard entropy 47.1 cal/(mol K) (dickite, 298 K).", "Measured: standard entropy 197.07 J/(mol K) (dickite, 298.15 K)."], "structure": {"cell": {"a": 5.14, "b": 8.928, "c": 14.252, "beta": 96.56}, "sites": [["Al", "4a", 0, 0.0846, 0], ["Al", "4a", 0.0053, 0.2503, 0.499], ["H", "4a", 0.1226, 0.2459, 0.8694], ["H", "4a", 0.1421, 0.0803, 0.3716], ["H", "4a", 0.1085, 0.4427, 0.3748], ["H", "4a", 0.4311, 0.1784, 0.574], ["Si", "4a", 0.4069, 0.1009, 0.1923], ["Si", "4a", 0.4194, 0.4296, 0.1932], ["O", "4a", 0.099, 0.0817, 0.4356], ["O", "4a", 0.1523, 0.4939, 0.2282], ["O", "4a", 0.1602, 0.0327, 0.2406], ["O", "4a", 0.173, 0.3913, 0.4317], ["O", "4a", 0.1742, 0.2262, 0.9353], ["O", "4a", 0.3374, 0.2719, 0.5755], ["O", "4a", 0.3422, 0.1108, 0.0799], ["O", "4a", 0.4114, 0.4209, 0.0805], ["O", "4a", 0.4651, 0.2642, 0.2402]], "relaxed_in": "r²SCAN+rVV10", "starting_structure": "a measured one from the Crystallography Open Database"}, "ground_state": {"method": "r²SCAN+rVV10", "program": "dft", "energy_above_hull_meV_per_atom": 10, "magnetic_order": "none"}, "notes_on_the_results": {"notes": ["The mode of 16 cm⁻¹ at q = (0, 0, 1/2) is within the calculation's noise of zero, and so might be imaginary.", "The zone's boundary is listed only where a wave doubles the cell. The softest mode there has 56% of its kinetic energy on O, 22% on Si and 21% on Al, and moves the atoms mostly along b.", "A mode at Γ or on the zone's boundary is too soft, beside the calculation's noise, to be sure of its frequency or that it's real, so the displacements are unsettled and may be far off, and the sums at 50 to 200 K are less sure than the rest."]}, "run_times": {"this_property": ["r²SCAN+rVV10 single point, 460 runs: from 7 s (34 atoms, 64 k-points) to 97 s (68 atoms, 32 k-points) on 16 vCPUs, summing to 5.4 h.", "r²SCAN DFPT permittivity and Born charges with their ground state (34 atoms, 30 k-points, further k-points of its own for the field's response): 28 s on 16 vCPUs (Intel Xeon).", "phonopy, phonon spectrum and thermal properties from given force constants (34 atoms): 24 s on 4 vCPUs (AMD EPYC).", "phonopy, phonon density of states from given force constants (34 atoms): 10 s on 4 vCPUs (AMD EPYC).", "phonopy, phonon dispersion from given force constants (34 atoms): 2 s on 4 vCPUs (AMD EPYC).", "Together these used 87 vCPU-hours."]}}